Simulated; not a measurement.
{"formula": "Cs4CuAgAs2", "space_group": "C2/m", "property": "effective masses", "method": {"name": "r²SCAN+rVV10 without spin–orbit coupling or phonons, as the bare bands' conductivity masses, averaged over each edge's carriers at 300 K", "program": "The DFT code and BoltzTraP2 26.3.1", "known_error": "In our tests against HSE06 with spin–orbit coupling, r²SCAN's mean masses were 8% off for the electrons of 12 semiconductors and 13% off for the holes of nine, which were mostly too light."}, "notes": ["A carrier's mass is the harmonic mean over directions.", "The distance to the next band is the least at one k-point, among the states within 0.1 eV of the edge.", "Coordinates of k are in the reciprocal axes of the conventional cell.", "The remaining notes are on the crystal's structure and ground state.", "The gap in r²SCAN+rVV10 is typically 20 to 30% too narrow, by our tests."], "structure": {"cell": {"a": 7.855, "b": 11.091, "c": 6.358, "beta": 91.26}, "sites": [["Cs", "8j", 0.1497, 0.3306, 0.251], ["Cu", "2a", 0, 0, 0], ["Ag", "2c", 0, 0, 0.5], ["As", "4i", 0.2325, 0, 0.2322]], "relaxed_in": "r²SCAN+rVV10", "starting_structure": "a calculated one from the Open Quantum Materials Database"}, "values": {"electron_mass_mₑ": 0.41, "electron_masses_by_direction_mₑ": {"at 6° from the normal to the bc plane": 0.33, "at 6° from c": 0.42, "along b": 0.54}, "electron_density_of_states_mass_mₑ": 0.67, "effective_density_of_conduction_states_at_300_K_per_cm3": 1.4e+19, "conduction_bottom_at": "zone-boundary point k = (0.5, 0.5, 0)", "distance_to_the_next_conduction_band_eV": 0.87, "hole_mass_mₑ": 1.7, "hole_masses_by_direction_mₑ": {"along b": 0.97, "normal to the ab plane": 1.9, "along a": 4.0}, "hole_density_of_states_mass_mₑ": 1.6, "effective_density_of_valence_states_at_300_K_per_cm3": 5.3e+19, "valence_top_at": "Γ", "distance_to_the_next_valence_band_eV": 0.45}, "ground_state": {"method": "r²SCAN+rVV10", "program": "dft", "energy_above_hull_meV_per_atom": 2, "magnetic_order": "none"}, "run_times": {"this_property": ["r²SCAN+rVV10 single point with band energies, 6 runs (8 atoms, 36 k-points): from 4 s (bands at 63 k-points) to 22 s (bands at 175 k-points) on 16 vCPUs, summing to 88 s.", "BoltzTraP2, band interpolation and Boltzmann transport (8 atoms, 4 bands, 740 irreducible k-points): 28 s on 4 vCPUs (AMD EPYC).", "Together these used 25 vCPU-minutes."]}}